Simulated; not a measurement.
{"formula": "Bi2Se2S", "space_group": "R3m", "property": "point defect", "of": {"defect": "N on Se's site", "site": ["Se", "3a", 0, 0, 0.3876]}, "method": {"name": "r²SCAN+rVV10 supercell at one k-point, searched from several starting structures in PBEsol, corrected for its size, and set against HSE06's band edges", "program": "VASP 6.6.1, with our DFT code for the band edges and the permittivity, and pydefect 0.10.1 for the correction", "known_error": "Twenty-four acceptors' levels were 0.26 eV from measured ones on average, and mostly too deep; formation energies were 0.5 eV off for Schottky and Frenkel pairs, nearly all in halides, and a like calculation of neutral oxygen vacancies was 0.8 eV off."}, "notes": ["Charges from +3 to −1 were calculated, in a supercell of 50 atoms whose images lie 10.9 Å apart. There, at one mean-value k-point, away from Γ, VASP relaxed 16 defect structures with PBEsol, and then, with r²SCAN+rVV10, the best at each charge that the defect held. A relaxation stops, often at its first step in the second functional, once it is predicted to gain under 4 meV more in the first or 8 meV in the second, and that gain is counted. One that runs out of steps may have up to 50 meV left. The size correction (after Kumagai and Oba) uses a static permittivity of 13 to 83 by axis. Of two sites it is on the one that is lowest at a charge of −1, by 0.68 eV in PBEsol. Its other charges were started only there, and on another site its levels may differ.", "N₂ is taken as no richer than at 1000 K and 1 bar, and all else is at 0 K.", "The remaining notes are on the crystal's structure and ground state.", "The ground state's two gaps alone don't show whether spin–orbit coupling has inverted the bands.", "Without spin–orbit coupling, the gap in r²SCAN+rVV10 of a compound of Pb, Bi or Po can be far wider than the real one, as it is in PbTe and Bi₂Te₃.", "With spin–orbit coupling a gap in r²SCAN+rVV10 is usually too narrow, unless the bands are inverted, so it needn't be nearer the real one than the gap without."], "caution": "Some of these results are doubtful; see the notes after them.", "structure": {"cell": {"a": 4.104, "c": 28.899}, "sites": [["Bi", "3a", 0, 0, 0], ["Bi", "3a", 0, 0, 0.1981], ["Se", "3a", 0, 0, 0.3876], ["Se", "3a", 0, 0, 0.5985], ["S", "3a", 0, 0, 0.8168]], "relaxed_in": "r²SCAN+rVV10", "starting_structure": "a calculated one from the Open Quantum Materials Database"}, "values": {"host_band_gap_eV": 1.11, "stable_charges": [1, -1], "further_charges_may_be_stable": true, "transition_levels": [{"charges": "+1/-1", "above_valence_band_eV": 0.02, "below_conduction_band_eV": 1.09}], "formation_energy_with_fermi_level_at_valence_band_top_eV": {"+3": 3.81, "+2": 3.64, "+1": 3.51, "-1": 3.56}, "formation_energy_with_fermi_level_in_mid_gap_eV": 3.0, "growth_for_these_energies": {"favours_the_defect": "most", "chemical_potentials_from_elements_at_0_K_eV": {"N": -1.03, "Se": -0.73}, "in_equilibrium_with": ["the phases into which the crystal would decompose, in its place", "elemental Bi", "N₂ gas at 1000 K and 1 bar", "solid Bi₂Se₃ from the Materials Project"]}}, "ground_state": {"method": "r²SCAN+rVV10", "program": "our DFT code", "energy_above_hull_meV_per_atom": 23, "magnetic_order": "none"}, "notes_on_the_results": {"notes": ["Aligned by the mean electrostatic potential, HSE06's valence-band top lies 0.19 eV below r²SCAN+rVV10's, and its conduction-band bottom 0.06 eV above r²SCAN+rVV10's, whose gap is 0.87 eV with the supercell's settings. These values leave out spin–orbit coupling, which narrows the ground state's gap by 0.65 eV. Unless it is said below, a deep level stays put while those edges move, so its depth changes by that edge's shift.", "The level (+1/−1) takes more than one electron at once, but there the charge 0 lies 0.02 eV higher by a hydrogen-like estimate, so near that a negative U isn't shown.", "At a charge of −1, it has 3 Bi at 2.23 Å, where Se had 3 Bi at 2.84 Å, and lies 0.7 Å off the site. At a charge of +1, it has 3 Bi at 2.23 Å, where Se had 3 Bi at 2.84 Å, and lies 0.7 Å off the site, and 2 S atoms have moved 1.1 to 1.2 Å towards the defect's site, and two S have formed a bond of 2.07 Å.", "These energies put the crystal 21 meV per atom above its competing phases of other formulas, which is within the functional's error, so it is taken as level with them, which narrows the chemical potentials' range or fixes them.", "At a charge of +3 and +2, where it isn't stable, the last carriers may be the band's own, which only so small a cell holds near the defect. The level (+1/−1) lies so near the valence-band top that the charge +1 may not be stable. Only the nearest neighbours are listed, so longer bonds may be left out.", "The remaining notes are on the crystal's structure and ground state.", "The crystal lies 23 meV per atom above another structure of this formula, one built by analogy with a form of Bi₂Te₂S, in space group R-3m."]}, "run_times": {"this_property": ["Our DFT code, r²SCAN single point, 2 runs (5 atoms): 7 s (100 k-points) and 9 s (338 k-points) on 4 vCPUs (AMD EPYC).", "Our DFT code, r²SCAN single point with band energies, 2 runs (5 atoms, 200 k-points): 10 s (bands at 7 k-points) and 19 s (bands at 104 k-points) on 4 vCPUs (AMD EPYC).", "Our DFT code, HSE06 single point with band energies (5 atoms, 121 k-points, bands at 5 k-points): 90 s on 16 vCPUs (AMD EPYC).", "Our DFT code, r²SCAN single point with band energies (5 atoms, 144 k-points, bands at 4 k-points): 7 s on 4 vCPUs (AMD EPYC).", "Our DFT code, r²SCAN DFPT Γ-point phonons, permittivity and Born charges with their ground state (5 atoms, 200 k-points, 675-point k-mesh for the density and further k-points of its own for the field's response): 69 s on 16 vCPUs (AMD EPYC).", "pydefect, finite-size charge corrections, 20 runs: 2 to 4 s each on 4 vCPUs (AMD EPYC), summing to 58 s.", "Its runs, timed or not, include those on the perfect crystal, and any on an element, but not those behind its hull of competing phases."]}}